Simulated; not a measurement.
{"formula": "ZnSe", "space_group": "R3m", "property": "lattice thermal conductivity", "of": {"temperature_K": 300}, "method": {"name": "the phonons' Boltzmann equation with three-phonon, four-phonon and isotope scattering, and wave-like tunnelling between branches, on forces from r²SCAN", "program": "The DFT code, phono3py 4.13 and FourPhonon 1.3, with our own scripts for the force constants", "known_error": "In our test of r²SCAN near 300 K on 44 crystals that are bonded in three dimensions, it lay typically 13% above single crystals' measured values and 50% above polycrystals', and one in ten was off by a factor of 2."}, "notes": ["The conductivity is a mean over directions, for the perfect lattice as it is at 0 K, whether or not that survives to this temperature.", "The force constants were fitted to the forces in 118 randomly displaced supercells, with Born charges found by perturbation theory with r²SCAN.", "The strongest bonds set the cubic forces' share, which says little of a loosely held atom.", "The carriers' medians are weighted by the heat that each mode carries, and that of the free path needn't be the product of the other two. These medians follow whichever modes still carry the heat, so more scattering can raise them.", "Branches are counted from the lowest at each wavevector.", "The phonons' mesh has 675 wavevectors, and a listed mode's share of the heat is that of all its equivalent wavevectors together. The modes nearest Γ also stand for the longer waves that the mesh misses, so their shares, and those of the lowest frequencies, depend on the mesh. The four-phonon rates are sampled at random, so the lifetime and share of a mode that is scattered mostly that way can be far off.", "Tunnelling between branches is in the conductivity, and is left out of the shares of the heat and of the medians.", "An element's sites are numbered in the order in which the structure lists them.", "Wavevectors q are in the reciprocal axes of the conventional cell.", "The remaining notes are on the crystal's structure and ground state.", "The gap in r²SCAN is typically 20 to 30% too narrow, by our tests."], "structure": {"cell": {"a": 4.004, "c": 58.965}, "sites": [["Zn", "3a", 0, 0, 0], ["Zn", "3a", 0, 0, 0.1112], ["Zn", "3a", 0, 0, 0.2224], ["Zn", "3a", 0, 0, 0.3889], ["Zn", "3a", 0, 0, 0.6112], ["Zn", "3a", 0, 0, 0.8334], ["Se", "3a", 0, 0, 0.0416], ["Se", "3a", 0, 0, 0.1528], ["Se", "3a", 0, 0, 0.264], ["Se", "3a", 0, 0, 0.4306], ["Se", "3a", 0, 0, 0.6528], ["Se", "3a", 0, 0, 0.8751]], "relaxed_in": "r²SCAN", "starting_structure": "a calculated one from the Alexandria database"}, "values": {"conductivity_W_per_m_K": 15, "conductivity_by_axis_W_per_m_K": {"a": 15, "b": 15, "c": 14}, "isotopically_pure_conductivity_W_per_m_K": 16, "conductivity_in_100_nm_grains_W_per_m_K": 6.9, "conductivity_by_axis_within_one_100_nm_grain_W_per_m_K": {"a": 7.3, "b": 7.3, "c": 6.1}, "frequency_below_which_heat_is_carried_in_100_nm_grains_cm-1": {"50%": 68, "90%": 130}, "percent_of_heat_by_the_lowest_three_branches_in_100_nm_grains": 26, "lattice_thermal_diffusivity_mm2_per_s": 8.7, "isochoric_heat_capacity_MJ_per_m3_K": 1.73, "heat_carriers": {"median_free_path_nm": 110, "median_speed_km_per_s": 2.3, "median_lifetime_ps": 47, "percent_of_heat_capacity_that_carries_half_the_heat": 1.3}, "frequency_below_which_heat_is_carried_cm-1": {"50%": 43, "90%": 104}, "percent_of_heat_by_frequency_cm-1": {"0 to 20": 8, "20 to 40": 39, "40 to 60": 17, "60 to 80": 14, "80 to 100": 10, "100 to 120": 6, "120 to 140": 2, "over 140": 4}, "percent_of_heat_by_branch": {"1": 15, "2": 16, "3": 13, "4": 6, "5": 12, "6": 2, "7 to 36": 36}, "modes_that_carry_the_most_heat": [{"branch": 3, "at": "q = (1/15, 0, 0)", "equivalent_wavevectors": 6, "frequency_cm-1": 29, "speed_km_per_s": 4.5, "lifetime_ps": 220, "percent_of_heat": 7.4}, {"branch": 5, "at": "q = (1/15, 0, 1)", "equivalent_wavevectors": 6, "frequency_cm-1": 37, "speed_km_per_s": 4.0, "lifetime_ps": 150, "percent_of_heat": 3.7}, {"branch": 5, "at": "q = (0, 1/15, 1)", "equivalent_wavevectors": 6, "frequency_cm-1": 38, "speed_km_per_s": 4.3, "lifetime_ps": 120, "percent_of_heat": 3.2}, {"branch": 5, "at": "q = (0, 0, 1)", "equivalent_wavevectors": 2, "frequency_cm-1": 28, "speed_km_per_s": 4.8, "lifetime_ps": 190, "percent_of_heat": 2.6}, {"branch": 2, "at": "q = (1/15, 0, 0)", "equivalent_wavevectors": 6, "frequency_cm-1": 15, "speed_km_per_s": 2.3, "lifetime_ps": 290, "percent_of_heat": 2.5}, {"branch": 1, "at": "q = (1/15, 0, 0)", "equivalent_wavevectors": 6, "frequency_cm-1": 14, "speed_km_per_s": 2.2, "lifetime_ps": 240, "percent_of_heat": 1.9}, {"branch": 2, "at": "q = (0, 1/15, 1)", "equivalent_wavevectors": 6, "frequency_cm-1": 23, "speed_km_per_s": 2.8, "lifetime_ps": 160, "percent_of_heat": 1.8}, {"branch": 2, "at": "q = (1/15, 0, 1)", "equivalent_wavevectors": 6, "frequency_cm-1": 22, "speed_km_per_s": 2.6, "lifetime_ps": 180, "percent_of_heat": 1.8}], "heat_capacity_weighted_anharmonic_linewidth_percent_of_frequency": 0.95, "cubic_forces_at_classical_thermal_displacements_percent_of_harmonic": 22, "four_phonon_percent_of_heat_carrying_phonons_scattering": 15, "tunnelling_percent_of_conductivity": 2}, "measured": ["Measured on ZnSe (cubic, F-43m): thermal conductivity 18 W/(m K) (single crystal).", "Measured on ZnSe (F-43m): thermal conductivity 0.19 W/(cm K) (298 K).", "Measured on ZnSe (F-43m): thermal conductivity 18 W/(m K) (polycrystal, CVD).", "Measured on ZnSe (F-43m): thermal conductivity 0.2 W/(cm K).", "Measured on ZnSe (F-43m): thermal conductivity 18 W/(m K) (300 K, CVD material).", "Measured on ZnSe (F-43m): thermal conductivity 19 W/(m K) (300 K)."], "ground_state": {"method": "r²SCAN", "program": "dft", "energy_above_hull_meV_per_atom": 0, "magnetic_order": "none"}, "notes_on_the_results": {"notes": ["The conductivity would be 20% higher without four-phonon scattering, and 2% lower in the relaxation-time approximation.", "Our own correction for the longest sound waves, which phono3py's mesh samples poorly, gives 12% of the conductivity.", "The grains' walls are taken to scatter every phonon. The conductivity in grains includes 0.26 W/(m K) of tunnelling, which was calculated again with the walls' scattering added to the modes' widths. The values by axis within one grain include tunnelling.", "By the fitted force constants, the lowest optical mode at Γ is 33 cm⁻¹, moving the atoms mostly perpendicular to c, with 53% of its kinetic energy on Se (17% on Se2 and 16% on Se5) and 47% on Zn (15% on Zn6 and 14% on Zn1); and the lowest mode of the waves that double the cell, at q = (0, 0, 3/2), is 18 cm⁻¹, moving the atoms mostly perpendicular to c, with 54% of its kinetic energy on Se (17% on Se2 and 16% on Se6) and 46% on Zn (15% on Zn6 and 13% on Zn3). Under 40 cm⁻¹ the fit can be off by tens of cm⁻¹, and can hide a weak instability. A mode can be low because its atoms are heavy, so these shares needn't show which atom is held most loosely.", "A separate calculation of its harmonic spectrum, by frozen waves, found no imaginary mode at its own wavevectors."]}, "run_times": {"this_property": ["Drawing of randomly displaced supercells: 2 s on 4 vCPUs (AMD EPYC).", "r²SCAN single point, 92 runs: from 10 s (48 atoms, 6 k-points) to 51 s (60 atoms, 24 k-points) on 16 vCPUs, summing to 23 min.", "r²SCAN single point, 30 runs: from 21 s to 35 s (both of those: 36 atoms, 9 k-points) on 4 vCPUs (AMD EPYC), summing to 16 min.", "r²SCAN DFPT permittivity and Born charges with their ground state (12 atoms, 64 k-points, 432-point k-mesh for the density and further k-points of its own for the field's response): 87 s on 16 vCPUs (AMD EPYC).", "phono3py and FourPhonon, phonon Boltzmann transport with three-phonon scattering and randomly sampled four-phonon processes, after a fit of force constants to given forces (12 atoms, 675 three-phonon q-points): 3.4 min on 16 vCPUs (AMD EPYC).", "Together these used 8.5 vCPU-hours."]}}